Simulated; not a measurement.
{"material": "LaPtSn", "space_group": "Pnma (62)", "method": "Plane-wave PAW DFT in our DFT code, on a perfect, fully ordered crystal, which may really be disordered, or stable only at another pressure or temperature. The main method, r²SCAN, relaxed it at 0 K within its space group, and searched its primitive cell for a lower electronic or magnetic state. Its Fermi surface is in r²SCAN, PBEsol, LAK (the meta-GGA of Lebeda, Aschebrock and Kümmel), HSE06 and r²SCAN with spin–orbit coupling, all from that structure and any moments, with no further search. Spin–orbit coupling is left out unless it's named. The interpolated bands were cut into sheets at a row of energies, for a thermal mean at 295 K, and Chambers's formula was summed over the electrons' semiclassical orbits on them, without magnetic breakdown. Except in any section on phonons, the scattering isn't calculated. Every state is assumed to have either the same mean free path λ or the same relaxation time, whose size then cancels from the weak-field Hall coefficient. In r²SCAN with spin–orbit coupling the sheets are the program's coarser ones, since the run with the usual ones failed. The Hall tensors for assumed scattering in r²SCAN with spin–orbit coupling, at 295 K, and any bands' parts of them, come instead from further runs, in which our own code summed the weak-field limit of Chambers's formula over the sheets' triangles, with no orbits. Those sheets were cut at the usual accuracy, though in r²SCAN with spin–orbit coupling without the program's optional refinement.", "definitions": "The Hall tensor R is that of E = (R B) × J, and is negative for electrons. Its mean is a third of its trace. The Hall density is 1/|eR|, from that mean, and counts the carriers only for a single round pocket. ρλ is the resistivity times an equal path, and its mean is that of the mean conductivity. The Hall mobility is the size of the mean R over the mean resistivity, so in an anisotropic metal it mixes directions. It's left out where the anisotropy is extreme, or puts it above the mobility for every choice of axes. The ballistic conductance is per area of the named plane. x lies along a, y in the plane of a and b, and z at right angles to both.", "tests": "Our tests, as shares of a Hall tensor's largest component (or of 0.5e-10 m³/C, if that is more), for assumed scattering: in the main method, finer meshes and sheets moved about 4,000 metals' tensors at 0 K by a median 0.3%, about one in 100 by over 10%, and the worst by 56%. Our own sum over the triangles stands in for the orbits where the usual sheets failed, where ρλ differs over tenfold between directions, or where the tensors at 0 and 295 K lie very far apart. In PBEsol, VASP with BoltzTraP2 repeated 131 cells of up to 8 atoms within a median 2.5% for equal paths and 5% for equal times, though a tenth were over about 20% off, and the worst 73%. The finer settings moved the mean transverse magnetoresistance at 100 T nm by a median 0.3% of itself and up to 20%, where it's over 0.001%. HSE06's k-mesh is twice as coarse as the others', and neither it nor the phonons' meshes were tested.", "lab_check": "Our Hall coefficients missed their lab check, which was fixed beforehand for equal paths. In 15 nonmagnetic compounds at room temperature, two of them silicides and none an aluminide, the main method's differed from the measured ones by a median 59%, with one sign wrong, and 5 of 14 elements' signs were wrong too. For equal times the compounds' differed by 57%, with no sign wrong. With the phonons' own scattering they differed by 39%, with no sign wrong, in the 14 that gave a value. Most of the measurements are of films or were read off figures, and three doubtful ones were left out. Other studies of three of our worst misses, which we looked for only afterwards, differ from those used by up to tenfold and lie nearer to ours, so these figures may overstate our errors up to twofold.", "series": ["Crystals in Pnma with 4 Pt, 4 Sn and 4 X in the primitive cell: Hall coefficients", "Crystals in Pnma with 4 La, 4 Sn and 4 X in the primitive cell: Hall coefficients", "Crystals in Pnma with 4 La, 4 Pt and 4 X in the primitive cell: Hall coefficients"], "doubts": ["Some of these results are doubtful; see the notes after them."], "with_the_phonons'_scattering": "Its phonons weren't calculated, so its stability is unchecked too.", "Hall_coefficient_at_295_K_for_assumed_scattering_1e-10_m3_C": {"r²SCAN": {"equal_mean_free_paths": {"field along a": 4.39, "field along b": -8.93, "field along c": 4.0, "mean": -0.18}, "equal_relaxation_times": {"field along a": 7.51, "field along b": -4.32, "field along c": 5.77, "mean": 2.99}}, "PBEsol": {"equal_mean_free_paths": {"field along a": 3.56, "field along b": -6.44, "field along c": 3.01, "mean": 0.043}, "equal_relaxation_times": {"field along a": 7.0, "field along b": -4.4, "field along c": 4.39, "mean": 2.33}}, "LAK": {"equal_mean_free_paths": {"field along a": 5.01, "field along b": -9.42, "field along c": 4.39, "mean": -0.008}, "equal_relaxation_times": {"field along a": 7.77, "field along b": -4.11, "field along c": 6.37, "mean": 3.35}}, "HSE06": {"equal_mean_free_paths": {"field along a": 5.0, "field along b": -6.1, "field along c": 4.45, "mean": 1.11}, "equal_relaxation_times": {"field along a": 6.46, "field along b": -1.81, "field along c": 6.67, "mean": 3.77}}, "r²SCAN with spin–orbit coupling": {"equal_mean_free_paths": {"field along a": 5.27, "field along b": -9.36, "field along c": 4.27, "mean": 0.06}, "equal_relaxation_times": {"field along a": 8.38, "field along b": -3.18, "field along c": 6.2, "mean": 3.8}}}, "its_mean_for_equal_paths": {"sign": "The methods disagree on its sign.", "range_across_methods_1e-10_m3_C": 1.29, "as_percent_of_their_mean_size": 460.0, "equal_times_give_the_opposite_sign_in": ["r²SCAN"]}, "from_that_mean": {"HSE06": {"sign": "as of holes", "Hall_density_1e22_per_cm3": 5.61, "Hall_density_per_atom": 1.36, "Hall_mobility_for_each_nm_of_path_cm2_V_s": 0.524}}, "by_band_in_r²SCAN_for_equal_paths": {"about": "The bands near the Fermi level, upwards in energy, but for those with next to no part. Two that a screw axis sticks together on a face of the zone count as one.", "bands": [{"percent_of_the_conductivity": 5.6, "part_of_the_mean_Hall_coefficient_1e-10_m3_C": 1.83}, {"percent_of_the_conductivity": 48.2, "part_of_the_mean_Hall_coefficient_1e-10_m3_C": -0.762}, {"percent_of_the_conductivity": 46.3, "part_of_the_mean_Hall_coefficient_1e-10_m3_C": -1.25}]}, "magnetoresistance": {"about": "The rise of the resistivity in a field, in % and to no finer than 0.001, for equal paths. It depends only on the field times the path. A mean is over fields and currents along x, y and z. These values have no lab check.", "transverse_mean": {"r²SCAN": {"100 T nm": 2.4, "1000 T nm": 51.0}, "PBEsol": {"100 T nm": 2.4, "1000 T nm": 52.0}, "LAK": {"100 T nm": 2.5, "1000 T nm": 50.0}, "HSE06": {"100 T nm": 2.4, "1000 T nm": 49.0}, "r²SCAN with spin–orbit coupling": {"100 T nm": 3.2, "1000 T nm": 76.0}}, "longitudinal_mean": {"r²SCAN": {"100 T nm": 1.2, "1000 T nm": 22.0}, "PBEsol": {"100 T nm": 1.2, "1000 T nm": 22.0}, "LAK": {"100 T nm": 1.2, "1000 T nm": 22.0}, "HSE06": {"100 T nm": 1.2, "1000 T nm": 23.0}, "r²SCAN with spin–orbit coupling": {"100 T nm": 0.98, "1000 T nm": 14.0}}, "in_r²SCAN_at_100_T_nm": {"field along x": {"current along x": 1.7, "current along y": 0.57, "current along z": 2.7}, "field along y": {"current along x": 3.7, "current along y": 0.29, "current along z": 2.7}, "field along z": {"current along x": 4.3, "current along y": 0.59, "current along z": 1.5}}}, "Fermi_surface": {"r²SCAN": {"rho_lambda_1e-16_ohm_m2": {"along a": 28.9, "along b": 13.2, "along c": 28.3, "mean": 20.6}, "mean_speed_1e5_m_s": 3.81, "ballistic_conductance_1e15_S_m2": {"(001)": 0.288, "(100)": 0.294, "(010)": 0.482, "(110)": 0.433, "(101)": 0.3, "(011)": 0.45, "(111)": 0.415}}, "PBEsol": {"rho_lambda_1e-16_ohm_m2": {"along a": 24.2, "along b": 13.4, "along c": 27.8, "mean": 19.7}, "mean_speed_1e5_m_s": 3.46, "ballistic_conductance_1e15_S_m2": {"(001)": 0.293, "(100)": 0.33, "(010)": 0.483, "(110)": 0.442, "(101)": 0.324, "(011)": 0.453, "(111)": 0.425}}, "LAK": {"rho_lambda_1e-16_ohm_m2": {"along a": 31.4, "along b": 13.1, "along c": 29.2, "mean": 21.1}, "mean_speed_1e5_m_s": 3.99, "ballistic_conductance_1e15_S_m2": {"(001)": 0.282, "(100)": 0.277, "(010)": 0.481, "(110)": 0.43, "(101)": 0.287, "(011)": 0.447, "(111)": 0.411}}, "HSE06": {"rho_lambda_1e-16_ohm_m2": {"along a": 33.1, "along b": 12.9, "along c": 30.0, "mean": 21.3}, "mean_speed_1e5_m_s": 4.5, "ballistic_conductance_1e15_S_m2": {"(001)": 0.275, "(100)": 0.269, "(010)": 0.484, "(110)": 0.43, "(101)": 0.279, "(011)": 0.449, "(111)": 0.411}}, "r²SCAN with spin–orbit coupling": {"rho_lambda_1e-16_ohm_m2": {"along a": 34.5, "along b": 13.2, "along c": 33.9, "mean": 22.4}, "mean_speed_1e5_m_s": 3.5, "ballistic_conductance_1e15_S_m2": {"(001)": 0.253, "(100)": 0.255, "(010)": 0.469, "(110)": 0.415, "(101)": 0.261, "(011)": 0.431, "(111)": 0.393}}}, "at_0_K": {"Hall_coefficient_1e-10_m3_C": {"r²SCAN": {"equal_mean_free_paths": {"field along a": 4.79, "field along b": -11.2, "field along c": 3.77, "mean": -0.888}, "equal_relaxation_times": {"field along a": 8.06, "field along b": -3.69, "field along c": 6.05, "mean": 3.48}}}, "largest_change_of_a_component_with_finer_meshes_and_sheets_in_r²SCAN": {"equal_mean_free_paths": {"1e-10_m3_C": 0.023, "percent_of_the_largest_component": 0.2}, "equal_relaxation_times": {"1e-10_m3_C": 0.005, "percent_of_the_largest_component": 0.1}}}, "copper_calculated_likewise": {"Hall_coefficient_at_295_K_1e-10_m3_C": {"with_the_phonons'_scattering": {"r²SCAN": -0.399, "PBEsol": -0.389, "RPBE": -0.477}, "equal_mean_free_paths": {"r²SCAN": -0.357, "PBEsol": -0.358, "LAK": -0.35, "HSE06": -0.375}, "equal_relaxation_times": {"r²SCAN": -0.452, "PBEsol": -0.453, "LAK": -0.444, "HSE06": -0.472}}, "transverse_magnetoresistance_at_100_T_nm_percent": {"r²SCAN": 0.027, "PBEsol": 0.027, "LAK": 0.027, "HSE06": 0.028}}, "structure_in_r²SCAN": {"conventional_cell": {"lengths_A": [7.6314, 4.6949, 8.0988], "angles_deg": [90.0, 90.0, 90.0]}, "primitive_vectors_A": [[7.6314, 0.0, 0.0], [0.0, 4.6949, 0.0], [0.0, 0.0, 8.0988]], "fractional_sites": [["La", 0.0158, 0.25, 0.1948], ["La", 0.4842, 0.75, 0.6948], ["La", 0.9842, 0.75, 0.8052], ["La", 0.5158, 0.25, 0.3052], ["Pt", 0.2922, 0.25, 0.909], ["Pt", 0.2078, 0.75, 0.409], ["Pt", 0.7078, 0.75, 0.091], ["Pt", 0.7922, 0.25, 0.591], ["Sn", 0.1742, 0.25, 0.5835], ["Sn", 0.3258, 0.75, 0.0835], ["Sn", 0.8258, 0.75, 0.4165], ["Sn", 0.6742, 0.25, 0.9165]]}, "notes_on_the_results": {"doubts": ["In HSE06 the program warned of a possible lower state, with a gap or unpaired spins, though true metals can get that warning too. None was searched for.", "The mean Hall coefficient's sign depends on the scattering: r²SCAN's for equal paths is the opposite of that for equal times, and so may be wrong.", "In r²SCAN its bands' parts of the mean Hall coefficient for equal paths nearly cancel, so unequal scattering could change even its sign.", "In r²SCAN its ρλ differs 2.2-fold between directions, so a polycrystal's Hall coefficient can lie far from this mean."]}, "run_times": ["r²SCAN relaxation of the crystal, with a search for lower electronic states, in our DFT code (12 atoms): 395 s on 32 vCPUs (AMD EPYC 9755).", "r²SCAN Fermi sheets at 295 K, with their orbits in a magnetic field, in our DFT code (12 atoms): 285 s on 16 vCPUs (AMD EPYC).", "r²SCAN Fermi sheets at 0 K, with their orbits in a magnetic field, in our DFT code, 2 runs (12 atoms): 58 to 229 s each on 16 vCPUs (AMD EPYC, Intel Xeon).", "PBEsol Fermi sheets at 295 K, with their orbits in a magnetic field, in our DFT code (12 atoms): 337 s on 16 vCPUs (Intel Xeon).", "LAK Fermi sheets at 295 K, with their orbits in a magnetic field, in our DFT code (12 atoms): 291 s on 16 vCPUs (AMD EPYC).", "HSE06 Fermi sheets at 295 K, with their orbits in a magnetic field, in our DFT code (12 atoms): 339 s on 16 vCPUs (AMD EPYC).", "r²SCAN with spin–orbit coupling Fermi sheets at 295 K, with their orbits in a magnetic field, in our DFT code, in which at least one calculation stopped for want of memory: 407 s on 16 vCPUs (Intel Xeon).", "r²SCAN with spin–orbit coupling Fermi sheets at 295 K, with their orbits in a magnetic field, in our DFT code (12 atoms): 216 s on 16 vCPUs (AMD EPYC).", "r²SCAN with spin–orbit coupling Fermi sheets at 295 K, for the sum over their triangles, in our DFT code (12 atoms): 323 s on 16 vCPUs (Intel Xeon)."]}